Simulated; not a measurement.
{"material": "amorphous SiO₂/largely crystalline HfO₂ with an oxide layer of 75% V and 25% Nb", "family": "dipole layers between amorphous silica and largely crystalline hafnia", "design": {"dopant": "V", "codopant": "Nb", "share": 25}, "added_cations_1e14_per_cm2": {"Nb": 1.81, "V": 5.44}, "method": "Learned potentials made this structure. NEP89 quenched the two films, and PET-MAD relaxed them, and then, with every mass set to 25 u, melted the middle of the stack at 5000 K, held it at 3200 K for 4.5 ps, cooled it to 1400 K in 9 ps and then to 100 K, and relaxed it. r²SCAN at 500 eV (PAW, Γ point, dipole correction) then relaxed it for up to 12 steps, towards 0.12 eV/Å. Atoms tagged 0 stayed where the potentials put them, and those tagged 2 moved as one body. The undoped stacks' and crystalline oxides' values were calculated beforehand in the DFT code, with the same PAW files. A threshold shift is the vacuum step of a blank, which is the same stack with a layer of HfO₂, less this stack's.", "check_against_measurements": "This method missed its check: for six elements, differences between mean shifts were 0.32 V off, where 0.25 was allowed and predicting no change gives 0.44. That supports a large change's direction, and not its size. The other quantities are unchecked. No measured shift was compared for Nb. No measured shift was compared for V.", "limits": "There is no silicon channel, gate metal or fixed charge, and the layer was put at the interface by hand. The potentials have no explicit long-range electrostatics. PET-MAD's energies favour large dipoles more than r²SCAN's do, so it probably exaggerates differences between layers. The slab's free faces can set its gap. The melt's height is fixed by an assumed volume for each oxide, which the added thickness mostly repeats.", "note": "This is one small glass. Its step scatters from glass to glass by 0.6 to 1.2 V, depending on the layer, so only the mean of many is a prediction. A state's shares are as the DFT code divides it among the atoms, and another division would give other shares.", "zero_of_the_shifts": "The blank only adds HfO₂ to HfO₂, which should shift nothing, yet its vacuum step lies 0.26 ± 0.05 V from that of the stack with no layer, for an unknown cause. So the zero of these shifts is unsure by about that much, and those from the blank were mostly more negative than the measured ones.", "threshold_shift_of_all_cells_V": {"mean": -0.271, "standard_error": 0.072, "cells": 125, "mean_from_the_stack_with_no_layer": -0.012}, "r2SCAN": {"vacuum_step_hafnia_less_silica_eV": -1.63, "slab_gap_eV": 2.363, "highest_filled_state_shares": {"O": 0.95, "Si": 0.0, "Hf": 0.05, "V": 0.0, "Nb": 0.0}, "lowest_empty_state_shares": {"O": 0.23, "Si": 0.01, "Hf": 0.0, "V": 0.7, "Nb": 0.05}, "threshold_shift_V": 0.242, "largest_force_left_eV_per_angstrom": 0.113, "dopants": {"Nb": {"effective_coordination_number": 4.09, "oxygen_bond_angstrom": 1.889, "share_of_its_oxygens_on_Si": 0.12, "share_of_its_oxygens_on_Hf": 0.5}, "V": {"effective_coordination_number": 3.5, "oxygen_bond_angstrom": 1.712, "share_of_its_oxygens_on_Si": 0.32, "share_of_its_oxygens_on_Hf": 0.27}}, "Si_O_Si_bridges": 44, "oxygens_on_one_Si": 8, "O_O_bonds": 0}, "structure_from_the_learned_potentials": {"cell_angstrom": [10.5, 10.5, 30.0], "elements": "O O O Si O O Si Si O O O O O O Si O O Si Si O O O Si O O Si Si Si Si O O O Si Si O O O O O O O O O Si O Si O O O O O O Si Si Si O Si O Si O Si O O Si O Si Si O O O O O O O Hf O O O Hf O O O Hf O O O O Hf Hf Hf O Hf Hf Hf O Hf Hf O Hf O Hf Hf O O O Hf Hf O O O O O Hf O O O Hf O O O Hf Hf O Hf O Hf Hf O O O O O O O O O Hf O O O O O O O O O V O O V O O O O O O O Nb O O O V O O O O V V O V O Nb", "tags": "0010101110110011100001100000111101010111100011001100110001111111000011002121222112111212221121211121112122122111121222122221211111122211222212121111111111111111111111111111", "positions_angstrom": [[1.993, 1.491, 8.883], [4.124, 2.274, 7.486], [9.682, 6.229, 11.554], [9.264, 4.665, 5.962], [8.924, 9.286, 10.645], [5.684, 2.677, 5.455], [6.166, 9.901, 8.793], [5.16, 4.325, 9.928], [5.943, 8.377, 9.351], [8.797, 4.752, 7.517], [2.614, 7.434, 14.04], [0.872, 8.243, 10.059], [2.145, 7.383, 7.946], [10.11, 0.345, 8.639], [5.77, 7.36, 10.629], [6.538, 8.051, 17.231], [3.67, 3.784, 9.486], [0.971, 0.713, 7.876], [4.201, 2.12, 5.88], [4.209, 0.537, 5.518], [8.827, 8.846, 5.972], [5.546, 3.028, 10.9], [9.783, 0.124, 10.265], [0.707, 1.694, 6.593], [6.186, 9.282, 5.951], [2.077, 8.446, 6.714], [9.853, 7.606, 6.282], [4.667, 9.713, 6.339], [5.692, 1.424, 11.214], [0.56, 8.244, 12.65], [8.392, 3.338, 12.569], [6.398, 4.498, 8.884], [0.854, 7.152, 8.911], [9.236, 3.031, 11.222], [7.365, 2.613, 7.586], [4.997, 5.898, 10.477], [4.688, 10.034, 7.928], [8.304, 8.094, 13.116], [0.839, 5.683, 9.586], [0.663, 0.009, 11.141], [4.433, 0.506, 11.687], [10.065, 7.369, 7.908], [2.804, 2.816, 5.308], [7.881, 3.848, 8.503], [6.25, 0.589, 9.915], [7.326, 2.532, 13.496], [1.689, 9.894, 7.318], [1.978, 3.761, 7.584], [0.185, 3.76, 11.351], [7.299, 6.977, 10.966], [3.549, 8.567, 6.038], [7.71, 10.076, 7.975], [1.248, 9.042, 11.398], [0.478, 5.345, 11.132], [2.926, 2.761, 8.453], [8.186, 3.61, 5.289], [1.425, 3.113, 6.199], [5.202, 8.32, 11.818], [3.154, 8.689, 14.917], [6.603, 1.445, 12.55], [4.186, 9.506, 12.27], [9.144, 1.46, 10.896], [6.611, 2.863, 19.012], [1.294, 6.9, 13.309], [9.304, 6.249, 5.545], [7.235, 2.443, 5.963], [7.643, 9.903, 6.364], [7.726, 0.898, 5.673], [8.611, 3.685, 9.89], [1.676, 5.88, 12.097], [0.268, 4.088, 5.628], [0.856, 7.983, 5.73], [8.306, 4.815, 24.659], [9.346, 8.275, 21.033], [1.762, 3.063, 24.283], [4.515, 3.126, 16.295], [8.304, 1.316, 24.654], [0.291, 10.064, 22.897], [9.677, 8.313, 23.184], [4.076, 2.801, 18.984], [4.121, 10.137, 19.094], [0.289, 3.065, 22.895], [5.395, 8.468, 19.216], [9.332, 10.124, 19.144], [9.363, 4.914, 21.004], [3.014, 10.07, 22.699], [6.789, 8.337, 20.767], [1.763, 10.064, 24.285], [1.763, 6.562, 24.278], [7.014, 6.563, 24.286], [1.863, 6.494, 16.668], [2.802, 3.042, 20.585], [4.429, 8.315, 23.181], [2.724, 10.065, 20.546], [3.057, 8.316, 24.651], [7.988, 10.052, 20.608], [7.781, 6.555, 20.668], [4.524, 5.6, 15.449], [7.01, 3.063, 24.283], [3.985, 8.064, 16.164], [8.015, 2.983, 20.588], [0.213, 4.673, 19.51], [0.614, 1.314, 24.711], [9.461, 2.982, 19.178], [3.057, 4.813, 24.649], [9.677, 1.314, 23.183], [0.11, 1.238, 19.26], [5.866, 8.317, 24.711], [5.539, 3.062, 22.893], [4.155, 8.274, 20.991], [9.42, 1.278, 21.046], [9.552, 3.437, 15.619], [5.434, 1.23, 19.499], [3.015, 6.565, 22.695], [3.569, 7.369, 18.713], [5.541, 6.565, 22.896], [4.424, 1.313, 23.183], [0.616, 4.816, 24.709], [1.531, 3.149, 18.828], [8.265, 10.064, 22.7], [7.012, 10.064, 24.283], [9.675, 4.814, 23.184], [8.307, 8.314, 24.657], [5.426, 4.521, 19.179], [0.616, 8.311, 24.71], [2.675, 6.662, 20.562], [0.088, 8.395, 19.365], [10.189, 5.152, 17.671], [1.594, 8.381, 20.882], [9.751, 10.059, 15.14], [8.675, 6.226, 15.921], [8.263, 6.564, 22.701], [0.291, 6.563, 22.889], [5.865, 4.814, 24.708], [6.859, 1.281, 20.962], [4.196, 4.831, 20.832], [4.428, 4.813, 23.179], [5.863, 1.313, 24.71], [3.01, 3.059, 22.696], [3.056, 1.315, 24.659], [2.624, 1.587, 16.951], [8.261, 3.067, 22.699], [1.609, 1.361, 20.693], [5.543, 10.065, 22.89], [3.776, 5.033, 17.897], [2.811, 9.042, 11.592], [3.403, 6.593, 17.06], [1.656, 3.931, 16.206], [8.728, 6.933, 18.884], [5.508, 4.307, 15.694], [6.609, 10.142, 19.024], [6.387, 3.632, 14.277], [1.0, 6.563, 19.346], [10.43, 8.512, 17.236], [4.056, 9.572, 13.89], [0.371, 6.089, 14.342], [6.18, 6.461, 19.165], [7.564, 6.601, 17.367], [4.146, 1.325, 21.087], [0.254, 1.734, 14.095], [6.881, 4.7, 20.733], [2.742, 3.128, 17.259], [1.331, 10.021, 18.995], [1.918, 9.572, 15.52], [8.057, 1.617, 14.637], [10.492, 1.041, 16.97], [0.366, 9.849, 16.325], [8.715, 7.74, 11.644], [6.502, 4.902, 17.117], [9.71, 1.638, 15.257], [1.708, 4.745, 20.897], [10.373, 5.064, 15.886]]}, "structure_after_r2SCAN": {"cell_angstrom": [10.5, 10.5, 30.0], "elements": "O O O Si O O Si Si O O O O O O Si O O Si Si O O O Si O O Si Si Si Si O O O Si Si O O O O O O O O O Si O Si O O O O O O Si Si Si O Si O Si O Si O O Si O Si Si O O O O O O O Hf O O O Hf O O O Hf O O O O Hf Hf Hf O Hf Hf Hf O Hf Hf O Hf O Hf Hf O O O Hf Hf O O O O O Hf O O O Hf O O O Hf Hf O Hf O Hf Hf O O O O O O O O O Hf O O O O O O O O O V O O V O O O O O O O Nb O O O V O O O O V V O V O Nb", "tags": "0010101110110011100001100000111101010111100011001100110001111111000011002121222112111212221121211121112122122111121222122221211111122211222212121111111111111111111111111111", "positions_angstrom": [[1.993, 1.491, 8.883], [4.124, 2.274, 7.486], [9.825, 6.198, 11.554], [9.264, 4.665, 5.962], [8.987, 9.239, 10.615], [5.684, 2.677, 5.455], [6.176, 9.892, 8.778], [5.182, 4.305, 9.948], [5.981, 8.355, 9.314], [8.797, 4.752, 7.517], [2.951, 7.245, 13.94], [0.927, 8.168, 10.121], [2.145, 7.383, 7.946], [10.11, 0.345, 8.639], [5.854, 7.325, 10.586], [6.981, 7.794, 17.168], [3.695, 3.761, 9.498], [0.971, 0.713, 7.876], [4.201, 2.12, 5.88], [4.209, 0.537, 5.518], [8.827, 8.846, 5.972], [5.592, 3.017, 10.921], [9.868, 0.069, 10.27], [0.707, 1.694, 6.593], [6.186, 9.282, 5.951], [2.077, 8.446, 6.714], [9.853, 7.606, 6.282], [4.667, 9.713, 6.339], [5.805, 1.42, 11.218], [0.843, 8.159, 12.719], [8.633, 3.326, 12.54], [6.418, 4.496, 8.906], [0.854, 7.152, 8.911], [9.382, 3.001, 11.147], [7.365, 2.613, 7.586], [5.038, 5.884, 10.488], [4.688, 10.034, 7.928], [8.406, 8.036, 13.028], [0.857, 5.653, 9.504], [0.745, -0.078, 11.148], [4.586, 0.509, 11.779], [10.065, 7.369, 7.908], [2.804, 2.816, 5.308], [7.881, 3.848, 8.503], [6.276, 0.577, 9.896], [7.643, 2.413, 13.434], [1.689, 9.894, 7.318], [1.978, 3.761, 7.584], [0.334, 3.722, 11.228], [7.392, 6.899, 10.863], [3.549, 8.567, 6.038], [7.71, 10.076, 7.975], [1.399, 8.988, 11.425], [0.601, 5.314, 11.061], [2.926, 2.761, 8.453], [8.186, 3.61, 5.289], [1.425, 3.113, 6.199], [5.364, 8.299, 11.793], [3.468, 8.471, 14.872], [6.837, 1.417, 12.462], [4.345, 9.477, 12.255], [9.279, 1.421, 10.905], [7.016, 2.63, 18.936], [1.581, 6.772, 13.247], [9.304, 6.249, 5.545], [7.235, 2.443, 5.963], [7.643, 9.903, 6.364], [7.726, 0.898, 5.673], [8.654, 3.626, 9.862], [1.864, 5.823, 11.954], [0.268, 4.088, 5.628], [0.856, 7.983, 5.73], [8.709, 4.569, 24.578], [9.753, 8.033, 20.961], [2.164, 2.816, 24.202], [4.917, 2.864, 16.269], [8.706, 1.07, 24.574], [0.693, 9.817, 22.817], [10.079, 8.066, 23.103], [4.468, 2.557, 18.892], [4.541, 9.89, 19.015], [0.691, 2.818, 22.815], [5.832, 8.225, 19.109], [9.744, 9.875, 19.074], [9.767, 4.67, 20.926], [3.416, 9.824, 22.619], [7.197, 8.102, 20.677], [2.165, 9.817, 24.204], [2.165, 6.316, 24.198], [7.416, 6.317, 24.206], [2.258, 6.245, 16.583], [3.204, 2.795, 20.509], [4.831, 8.069, 23.1], [3.138, 9.807, 20.454], [3.459, 8.069, 24.57], [8.395, 9.81, 20.53], [8.18, 6.309, 20.599], [4.854, 5.384, 15.398], [7.412, 2.816, 24.203], [4.357, 7.84, 16.073], [8.422, 2.741, 20.51], [0.62, 4.443, 19.436], [1.016, 1.068, 24.63], [9.876, 2.736, 19.116], [3.459, 4.566, 24.568], [10.079, 1.067, 23.103], [0.518, 0.994, 19.19], [6.268, 8.071, 24.631], [5.941, 2.816, 22.812], [4.563, 8.026, 20.905], [9.823, 1.031, 20.967], [10.007, 3.177, 15.549], [5.852, 0.988, 19.417], [3.418, 6.319, 22.614], [4.0, 7.135, 18.624], [5.944, 6.319, 22.816], [4.826, 1.066, 23.103], [1.018, 4.57, 24.628], [1.939, 2.906, 18.756], [8.667, 9.818, 22.619], [7.414, 9.817, 24.202], [10.077, 4.568, 23.103], [8.709, 8.067, 24.576], [5.843, 4.295, 19.107], [1.018, 8.065, 24.629], [3.1, 6.417, 20.474], [0.498, 8.131, 19.305], [10.571, 4.886, 17.591], [2.005, 8.13, 20.801], [10.061, 9.859, 15.115], [9.112, 5.992, 15.86], [8.666, 6.317, 22.62], [0.694, 6.317, 22.809], [6.267, 4.567, 24.627], [7.264, 1.04, 20.882], [4.602, 4.586, 20.748], [4.83, 4.567, 23.098], [6.265, 1.067, 24.629], [3.412, 2.813, 22.615], [3.458, 1.069, 24.578], [3.019, 1.303, 16.898], [8.663, 2.821, 22.618], [2.02, 1.108, 20.605], [5.945, 9.818, 22.81], [4.18, 4.803, 17.832], [2.976, 9.054, 11.524], [3.804, 6.346, 16.97], [2.098, 3.677, 16.156], [9.17, 6.659, 18.841], [5.856, 4.103, 15.683], [7.03, 9.91, 18.938], [6.719, 3.473, 14.277], [1.443, 6.315, 19.247], [10.74, 8.253, 17.181], [4.265, 9.466, 13.876], [0.75, 5.861, 14.278], [6.605, 6.216, 19.1], [8.027, 6.347, 17.289], [4.557, 1.086, 21.0], [0.671, 1.461, 14.02], [7.283, 4.449, 20.667], [3.171, 2.837, 17.221], [1.736, 9.761, 18.899], [2.218, 9.297, 15.525], [8.445, 1.45, 14.475], [10.873, 0.81, 16.909], [0.681, 9.611, 16.312], [8.795, 7.669, 11.558], [6.909, 4.675, 17.048], [10.086, 1.37, 15.143], [2.11, 4.494, 20.823], [10.872, 4.776, 15.823]]}, "run_times": ["melt and quench of 2 cells with the learned potential PET-MAD, 64 runs (172 atoms): 3,737 to 7,446 s each on 4 vCPUs (AMD EPYC, Intel Xeon).", "r²SCAN relaxation, 128 runs (172 atoms): 113 to 1,363 s each on 16 vCPUs (AMD EPYC, Intel Xeon).", "HSE06 single point, 4 runs (172 atoms): 660 to 1,230 s each on 16 vCPUs (AMD EPYC, Intel Xeon)."]}